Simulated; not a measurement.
{"formula": "K3Tl2O4", "space_group": "C2/c", "property": "orbital make-up of the electronic states", "method": {"name": "r²SCAN, with Löwdin's projections of the states", "program": "our DFT code", "known_error": "In our tests on 61 crystals, our DFT code and VASP agreed within 0.05 eV on a centre and 1 point on a share nine times in ten, but another choice of orbitals often changes a share by 10 to 60% of itself, and typically moves a centre by 0.1 eV, or by 0.3 for an early metal's d and 0.7 for a metal's p."}, "notes": ["Our DFT code projects the states on free atoms' orbitals, made orthogonal by Löwdin's method, and our own script averages over energy, so counts and shares are approximate.", "A shell's centre is the mean energy of the middle 80% of its filled states, over all its element's atoms, and its marks are the means around their 10% and 90% points. Its count includes its share of the bonds, so a formally empty shell has one too.", "What a shell has below the lowest energy that is counted, as in the 2s bands of N, O and F, is left out, so its count can be short.", "Energies are from the Fermi level, and states are counted down to −12 eV, or −17 for K 3p and Tl 6s. A shell may have gaps between its marks, so its centre is a mean and needn't be a level. Weight in a distant band can pull a mark far out, and the centre too.", "Densities of states are of both spins, and are converged to about 5%, except beside narrow peaks and in dips. Those at the Fermi level are averaged over about 0.1 eV, so beside a steep edge they take in its tail.", "The empty d shell of K isn't projected on, though those of Ca, Sr and Ba are. So the other atoms' figures take in part of that weight, and can read up to about a fifth higher than they would beside one of those three.", "The rest of the states lies in shells that aren't named, such as most elements' outer s, or in no orbital, as between the atoms. Most metals' empty p shells aren't projected on, so their neighbours' counts and shares take in part of that weight.", "These states are calculated without spin–orbit coupling, which would split Tl 6p."], "values": {"filled_shells": {"K 3p": {"electrons_per_atom": 5.9, "centre_eV": -14.54, "lower_mark_eV": -14.8, "upper_mark_eV": -14.3}, "Tl 6s": {"electrons_per_atom": 1.0, "centre_eV": -6.57, "lower_mark_eV": -7.2, "upper_mark_eV": -3.0}, "Tl 6p": {"electrons_per_atom": 0.8, "centre_eV": -3.86, "lower_mark_eV": -5.7, "upper_mark_eV": -3.0}, "O 2p": {"electrons_per_atom": 5.0, "centre_eV": -3.23, "lower_mark_eV": -5.5, "upper_mark_eV": -2.4}}, "states_at_the_fermi_level_per_eV_per_atom": 0.19, "mean_states_per_eV_per_atom_in_ranges_from_the_fermi_level": {"−1.5 to 0 eV": 0.074, "−0.3 to 0 eV": 0.17, "0 to 0.3 eV": 0.27, "0 to 1.5 eV": 0.21}, "shares_at_the_fermi_level_percent": {"O 2p": 49, "Tl 6s": 25, "Tl 6p": 6, "the rest": 20}, "states_at_the_fermi_level_per_eV_per_atom_of_its_element": {"Tl 6s": 0.22, "Tl 6p": 0.052, "O 2p": 0.21}}, "structure": {"cell": {"a": 11.435, "b": 10.705, "c": 6.175, "beta": 92.57}, "sites": [["K", "4e", 0, 0.0798, 0.25], ["K", "8f", 0.1092, 0.3094, 0.5504], ["Tl", "8f", 0.2375, 0.1053, 0.9232], ["O", "8f", 0.116, 0.2634, 0.0142], ["O", "8f", 0.1857, 0.0721, 0.5732]], "relaxed_in": "r²SCAN", "starting_structure": "a calculated one from the Alexandria database"}, "ground_state": {"method": "r²SCAN", "program": "our DFT code", "energy_above_hull_meV_per_atom": 90, "magnetic_order": "none"}, "notes_on_the_results": {"notes": ["Within 1.5 eV of the Fermi level the density of states, per eV and atom and averaged over about 0.1 eV, is highest (0.30) at +0.95 eV. Unaveraged, it is under 0.002, as in a gap or a very light band, from about −2.27 to −1.22 eV."]}, "run_times": {"this_property": ["Our DFT code, r²SCAN single point with density of states (18 atoms, 150 k-points, 891-point k-mesh for the density of states): 2.9 min on 16 vCPUs (Intel Xeon)."]}}